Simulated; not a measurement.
{"formula": "Zr2PdGe2", "space_group": "P4/mbm", "property": "orbital make-up of the electronic states", "method": {"name": "r²SCAN, with Löwdin's projections of the states", "program": "our DFT code", "known_error": "In our tests on 61 crystals, our DFT code and VASP agreed within 0.05 eV on a centre and 1 point on a share nine times in ten, but another choice of orbitals often changes a share by 10 to 60% of itself, and typically moves a centre by 0.1 eV, or by 0.3 for an early metal's d and 0.7 for a metal's p."}, "notes": ["Our DFT code projects the states on free atoms' orbitals, made orthogonal by Löwdin's method, and our own script averages over energy, so counts and shares are approximate.", "A shell's centre is the mean energy of the middle 80% of its filled states, over all its element's atoms, and its marks are the means around their 10% and 90% points. Its count includes its share of the bonds, so a formally empty shell has one too.", "Energies are from the Fermi level, and states are counted down to −12 eV, or −17 for Zr 4d, Ge 4s and Ge 4p. A shell may have gaps between its marks, so its centre is a mean and needn't be a level. Weight in a distant band can pull a mark far out, and the centre too.", "Densities of states are of both spins, and are converged to about 5%, except beside narrow peaks and in dips. Those at the Fermi level are averaged over about 0.1 eV, so beside a steep edge they take in its tail.", "The rest of the states lies in shells that aren't named, such as most elements' outer s, or in no orbital, as between the atoms. Most metals' empty p shells aren't projected on, so their neighbours' counts and shares take in part of that weight."], "structure": {"cell": {"a": 6.632, "c": 4.064}, "sites": [["Zr", "4g", 0.1732, 0.6732, 0], ["Pd", "2b", 0, 0, 0.5], ["Ge", "4h", 0.3677, 0.8677, 0.5]], "relaxed_in": "r²SCAN", "starting_structure": "a calculated one from the Alexandria database"}, "values": {"filled_shells": {"Zr 4d": {"electrons_per_atom": 3.1, "centre_eV": -2.47, "lower_mark_eV": -6.6, "upper_mark_eV": -0.5}, "Pd 4d": {"electrons_per_atom": 9.2, "centre_eV": -3.66, "lower_mark_eV": -5.0, "upper_mark_eV": -2.0}, "Ge 4s": {"electrons_per_atom": 1.3, "centre_eV": -9.63, "lower_mark_eV": -11.4, "upper_mark_eV": -5.4}, "Ge 4p": {"electrons_per_atom": 2.9, "centre_eV": -3.78, "lower_mark_eV": -6.7, "upper_mark_eV": -1.5}}, "states_at_the_fermi_level_per_eV_per_atom": 0.54, "mean_states_per_eV_per_atom_in_ranges_from_the_fermi_level": {"−1.5 to 0 eV": 0.51, "−0.3 to 0 eV": 0.32, "0 to 0.3 eV": 0.45, "0 to 1.5 eV": 0.59}, "shares_at_the_fermi_level_percent": {"Zr 4d": 73, "Pd 4d": 14, "Ge 4p": 9, "the rest": 5}, "states_at_the_fermi_level_per_eV_per_atom_of_its_element": {"Zr 4d": 0.98, "Pd 4d": 0.37, "Ge 4s": 0.005, "Ge 4p": 0.12}}, "ground_state": {"method": "r²SCAN", "program": "our DFT code", "energy_above_hull_meV_per_atom": 89, "magnetic_order": "none"}, "notes_on_the_results": {"notes": ["Within 1.5 eV of the Fermi level the density of states, per eV and atom and averaged over about 0.1 eV, is highest (0.82) at +1.15 eV. Within 1.5 eV of the Fermi level it is lowest (0.25) at −0.20 eV."]}, "run_times": {"this_property": ["Our DFT code, r²SCAN single point with density of states (10 atoms, 324 k-points, 1,600-point k-mesh for the density of states): 23 s on 16 vCPUs (Intel Xeon)."]}}